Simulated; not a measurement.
{"formula": "CrN", "space_group": "I4/m", "property": "magnetic ground state among collinear orders", "method": {"name": "r²SCAN", "program": "dft", "known_error": "On metals of V to Ni other than oxides and halides in our tests, it told rightly whether a magnet has a net moment or is an antiferromagnet in 82 of 96, made strong magnets' net moments 14% too large on average, and gave moments to 13 of 22 that have no magnetic order. Its competing phases and elements may have used one too. Put on one zero, their energies agreed within 0.13 meV per atom in nine of ten, but about one magnetic run in fifty ended in another state."}, "notes": ["The moments are spins alone, and a site's is that within a sphere whose radius is about 0.4 of its atom's shortest bond.", "Plain r²SCAN's moments in the antiferromagnetic metals that we tested were about right where the measured ones are large, but 1 to 2 μB too high where those are about 2 μB or less. Plain r²SCAN also gives moments, small or large, to many metals that have no magnetic order."], "caution": "Some of these results are doubtful; see the notes after them.", "structure": {"cell": {"a": 7.721, "c": 3.2}, "sites": [["Cr", "8h", 0.1344, 0.3153, 0], ["N", "8h", 0.1023, 0.7364, 0]], "relaxed_in": "r²SCAN", "starting_structure": "a calculated one from the Alexandria database"}, "values": {"magnetic_order": "antiferromagnetic", "kind_of_order_is_decided_in_this_method": true, "net_moment_μB_per_formula_unit": 0.0, "site_moments_μB": {"Cr": [1.58, -1.58], "N": [0.09, -0.09]}, "list_of_orders": [{"order": "the ground state's order (spins opposed in all of the Cr–Cr pairs at 2.60 Å, none at 2.96 Å and all at 3.74 Å)", "energy_meV_per_magnetic_atom": -163}, {"order": "spins opposed in all of the Cr–Cr pairs at 2.60 Å, half at 2.96 Å and half at 3.74 Å", "energy_meV_per_magnetic_atom": -140}, {"order": "spins opposed in all of the Cr–Cr pairs at 2.60 Å, all at 2.96 Å and none at 3.74 Å", "energy_meV_per_magnetic_atom": -117}, {"order": "spins opposed in half of the Cr–Cr pairs at 2.60 Å, half at 2.96 Å and none at 3.74 Å", "energy_meV_per_magnetic_atom": -63}, {"order": "parallel spins (1.0 μB on Cr)", "energy_meV_per_magnetic_atom": 0}]}, "ground_state": {"method": "r²SCAN", "program": "dft", "energy_above_hull_meV_per_atom": 384}, "notes_on_the_results": {"notes": ["By their coarse meshes of k-points, the list's energies can be several meV off.", "The crystal lies 384 meV per atom above another structure of this formula, a measured one (COD 9016422) in space group Fm-3m.", "Spins are opposed in all of the Cr–Cr pairs at 2.60 Å and in none at 2.96 Å. The spins form (100) layers 1.4 to 2.5 Å apart, two up and two down. The pairs that N bridges at over 140° are Cr–N–Cr at 3.74 Å (161°), all opposed.", "This is the lowest state found from 23 collinear starts. The list's distances and energies, per Cr, are from rougher runs with fewer k-points, on one structure close to the final one. With the two compared states relaxed and with the full k-points, this state lies 109 meV per Cr below parallel spins. The list leaves out further states, from +0.8 up."]}}